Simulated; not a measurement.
{"formula": "Li2HgCdF6", "space_group": "Cm", "property": "band gap", "method": {"name": "HSE06, without phonons or spin–orbit coupling, but for the values that name the coupling", "program": "dft"}, "notes": ["The change that spin–orbit coupling makes to the gap is from HSE06 made self-consistent with it."], "structure": {"cell": {"a": 7.535, "b": 7.729, "c": 5.338, "beta": 134.54}, "sites": [["Li", "4b", 0, 0.2467, 0], ["Hg", "2a", 0.4884, 0, 0.5052], ["Cd", "2a", 0.9802, 0, 0.4555], ["F", "2a", 0.0192, 0, 0.8936], ["F", "2a", 0.5374, 0, 0.1549], ["F", "4b", 0.2442, 0.182, 0.5097], ["F", "4b", 0.2505, 0.3124, 1.0011]], "relaxed_in": "r²SCAN", "starting_structure": "a calculated one from the Alexandria database"}, "values": {"band_gap_eV": 4.48, "gap_type": "direct", "valence_top_at": "Γ", "conduction_bottom_at": "Γ", "least_direct_gap_eV": 4.48, "band_gap_with_spin_orbit_eV": 4.35, "gap_type_with_spin_orbit": "indirect", "least_direct_gap_with_spin_orbit_eV": 4.41}, "ground_state": {"method": "r²SCAN", "program": "dft", "energy_above_hull_meV_per_atom": 35, "band_gap_eV": 3.12, "band_gap_with_spin_orbit_eV": 2.99, "magnetic_order": "none"}, "notes_on_the_results": {"on_the_method": {"known_error": "In our tests on ten ionic halides to which it gave 4 to 6 eV, HSE06 was 1.1 to 2.6 eV narrower than the measured band gap."}}, "run_times": {"this_property": ["HSE06 single point with band energies, 2 runs (10 atoms): 6 s (3×3×3 k-mesh, bands at 1 k-point) and 11 s (48 k-points, bands at 4 k-points) on 16 vCPUs.", "HSE06+SOC single point with band energies (10 atoms, 3×3×3 k-mesh, bands at 1 k-point): 49 s on 16 vCPUs (Intel Xeon).", "Together these used 18 vCPU-minutes."]}}